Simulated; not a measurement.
{"formula": "Hf3Pd2Al4", "space_group": "C2/m", "property": "optical response and colour of a metal", "method": {"name": "r²SCAN", "program": "dft", "known_error": "In our tests on 21 metals, its reflectance near 633 nm missed the measured one by 4 percentage points in the median, but by 19 to 28 in copper, TiN and AuAl₂, and in an earlier test by 38 in VN."}, "notes": ["The spectrum is that of independent particles, without local fields or spin–orbit coupling. The free electrons' damping isn't calculated, but taken as 0.1 eV. The transitions between bands are smeared by 0.1 eV, and their lifetimes, which would smooth peaks and dips, are left out.", "A reflectance is a flat surface's at normal incidence, and the colour is that of its mirror reflection in daylight. They and ε are means over polarisations. The film is free-standing and has that mean ε, and the sunlight is AM1.5G. The sphere is far smaller than the wavelength, and a value for a range is a mean over photon energy.", "The lowest plasmon is taken as the first energy at which ε₁ rises through zero with an ε₂ under 2, or under 5 if that zero is sharp. The strongest peak of energy loss can lie far higher. Over 8 eV ε₁ often grazes zero, so the plasmon can be many eV wide, and another zero could have counted. Its energy hasn't been tested against measurement."], "structure": {"cell": {"a": 9.731, "b": 4.418, "c": 8.343, "beta": 119.69}, "sites": [["Hf", "2a", 0, 0, 0], ["Hf", "4i", 0.3449, 0, 0.3211], ["Pd", "4i", 0.3863, 0, 0.7222], ["Al", "4i", 0.0861, 0, 0.4132], ["Al", "4i", 0.2881, 0, 0.9491]], "relaxed_in": "r²SCAN", "starting_structure": "a calculated one from the Alexandria database"}, "values": {"unscreened_plasma_energy_of_free_electrons_eV": 3.23, "least_unscreened_plasma_energy_over_polarisations_eV": 2.81, "polarisation_of_plasmon_and_onset": "in the direction in which the crystal conducts best", "lowest_plasmon_eV": 15.89, "interband_onset_eV": null, "reflectance_percent": {"450 nm": 45, "550 nm": 49, "633 nm": 51, "650 nm": 52}, "permittivity_at_633_nm": {"ε1": 1.7, "ε2": 18}, "interband_ε2": {"0.5 eV": 73, "0.75 eV": 49, "1 eV": 30, "1.25 eV": 21, "1.5 eV": 19, "2 eV": 18, "3 eV": 12, "5 eV": 11}, "colour_CIELAB": {"L*": 76, "a*": 0, "b*": 5, "C*": 5}, "sunlight_absorbed_by_an_opaque_piece_percent": 46, "daylight_through_a_10_nm_film_percent": 27, "width_of_hyperbolic_range_eV": 0.0, "absorption_of_a_small_sphere_in_water_um2_per_um3": {"400 to 700 nm": 16, "700 to 1350 nm": 6.1}, "mean_interband_ε2_from_800_to_2500_nm": 35}, "ground_state": {"method": "r²SCAN", "program": "dft", "energy_above_hull_meV_per_atom": 81, "magnetic_order": "none"}, "notes_on_the_results": {"notes": ["The free electrons' plasma energy is 3.23 eV (3.8 nearly perpendicular to the bc plane, 3.0 along b and 2.8 at 7° from c). The plasmon is given for light polarised in the direction in which the crystal conducts best. That polarisation's ε₁ first rises through zero at 2.51 eV, but with an ε₂ of 14 that is too damped to count as a plasmon. The lowest zero that is sharp, or has little loss, is the plasmon at 15.89 eV.", "For light polarised in the direction in which the crystal conducts best, the ε₂ of the transitions between bands is already over 1 at 0.3 eV, the lowest energy that is looked at, so no onset is given. A clear window, in which it stays under 1 just above the plasmon, is looked for only where the plasmon lies under 5 eV.", "At 633 nm, by axis, ε is −3.7 + 19i at 47° from a, 2.8 + 18i along b and 6.1 + 18i at 17° from c. Depending on the polarisation, the reflectance runs from 48 to 57%, a contrast of 9 points.", "The absorption of a small sphere of it in water has no strong, clear peak between 0.5 and 5 eV, but rises to 45 μm² per μm³ by 5 eV. The sphere's plasmon needs ε₁ near −3.5 and a small ε₂.", "From 0.83 eV to 3.10 eV, ε₁ is negative for one polarisation and positive for another, and that is the widest of several such stretches. But to count as hyperbolic it has to be larger in size than ε₂ in both, and no such range is 0.05 eV wide. Within that stretch it comes nearest at 1.39 eV, where ε is −7.7 + 23i at 50° from a and 6.1 + 19i at 20° from c."]}, "run_times": {"this_property": ["r²SCAN single point with independent-particle optics (9 atoms, 400 k-points, 200-point k-mesh for the optics, 137 bands, k·p interpolation between the k-points): 91 s on 4 vCPUs (AMD EPYC)."]}}